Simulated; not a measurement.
{"formula": "Co2NiPd", "space_group": "P4/nmm", "property": "relaxed structure and formation energy", "method": {"name": "r²SCAN", "program": "dft", "known_error": "On magnetic metals in our tests, it missed measured formation enthalpies by 0.08 eV per atom and volumes by 2% on average. Its competing phases and elements may have used any of our builds. Put on one zero, their energies agreed within 0.13 meV per atom in nine of ten, but about one magnetic run in fifty ended in another state."}, "notes": ["A learned potential took the relaxation's first steps, and DFT finished it. No distortion of lower symmetry was looked for, except any that an order of spins or orbitals brings, so the crystal may be unstable against one.", "The hull is built from a list of measured and predicted phases of these elements, in the same method. Most of those were relaxed by a learned potential and then loosely by DFT, which in a few left the potential's cell as it was.", "In our tests the cohesive energies of 22 transition metals missed by 0.4 eV per atom on average, and a compound carries its elements' errors in proportion.", "The states at the Fermi level are averaged over about 0.1 eV.", "A label such as Co1 counts that element's sites, in the structure's order.", "The formation energy is relative to ferromagnetic fcc Co (lower in r²SCAN than its usual form), ferromagnetic fcc Ni and fcc Pd (ferromagnetic in r²SCAN, unlike the real metal; the moments lower that metal by about 10 meV per Pd atom).", "Our list of phases has no other structure of this formula, so none was compared.", "r²SCAN puts the magnetic metals Cr, Fe and Co too low in energy beside many of their compounds, so one that has been made can seem unstable, most of all where that element is among its competing phases. In our tests, the formation energies of CoSb, Co₂P, Zr₂Co, HfCo₂, FeGe, FeSi and Cr₃Si lay about 0.1 to 0.2 eV per atom above measured ones, but those of Pt's alloys with Cr or Fe (CrPt₃, FePt, FePt₃ and Fe₃Pt) lay about as far below.", "r²SCAN can give a metal moments that are too large, or that the real one lacks, and can choose the wrong order."], "values": {"formation_energy_eV_per_atom": 0.04, "energy_above_hull_meV_per_atom": 64, "cohesive_energy_eV_per_atom": 4.51, "band_gap_eV": 0.0, "states_at_fermi_level_per_eV_per_atom": 0.77, "unenhanced_sommerfeld_coefficient_mJ_per_K2_per_mol_of_atoms": 1.82, "density_g_per_cm3": 9.91, "volume_Å3_per_atom": 11.85, "magnetic_order": "ferromagnetic", "kind_of_order_is_decided_in_this_method": true, "net_moment_μB_per_formula_unit": 4.86, "dimensions_of_bonding": 3, "is_polar": false, "nearest_neighbours_Å": {"Co–Co": 2.43, "Co–Ni": 2.48, "Pd–Pd": 2.57}, "neighbours": {"Co1": "8 Co (4 at 2.43 and 4 at 2.57 Å) and 4 Ni at 2.48 Å [cuboctahedron]", "Co2": "4 Ni at 2.49 Å, 4 Co at 2.57 Å and 4 Pd at 2.62 Å [cuboctahedron]", "Ni": "8 Co (4 at 2.48 and 4 at 2.49 Å) and 4 Ni at 2.57 Å [cuboctahedron]", "Pd": "8 Pd (4 at 2.57 and 4 at 2.83 Å) and 4 Co at 2.62 Å [cuboctahedron]"}, "shortest_distances_of_other_pairs_Å": {"Ni–Pd": 3.58}, "lowest_mixture_of_other_formulas": [{"formula": "Co3Ni", "space_group": "P6_3/mmc", "share_of_atoms": 0.417, "formation_energy_eV_per_atom": -0.021, "structure_is_from": "the Materials Project"}, {"formula": "Co2NiPd6", "space_group": "Fmmm", "share_of_atoms": 0.375, "formation_energy_eV_per_atom": -0.027, "structure_is_by_analogy": true}, {"formula": "CoNi", "space_group": "Pmma", "share_of_atoms": 0.208, "formation_energy_eV_per_atom": -0.024, "structure_is_from": "our own calculations"}], "energy_above_that_mixture_meV_per_atom": 64}, "structure": {"origin_choice": 2, "cell": {"a": 2.572, "c": 14.329}, "sites": [["Co", "2c", 0.25, 0.25, 0.0565], ["Co", "2c", 0.25, 0.25, 0.2922], ["Ni", "2c", 0.25, 0.25, 0.826], ["Pd", "2c", 0.25, 0.25, 0.5759]], "relaxed_in": "r²SCAN", "before_relaxation": {"source": "a calculated one from the Alexandria database", "space_group": "P4/nmm", "origin_choice": 2, "cell": {"a": 2.602, "c": 14.373}, "sites": [["Co", "2c", 0.25, 0.25, 0.0556], ["Co", "2c", 0.25, 0.25, 0.2915], ["Ni", "2c", 0.25, 0.25, 0.8247], ["Pd", "2c", 0.25, 0.25, 0.5765]]}}, "run_times": {"relaxation_and_ground_state": ["The learned potential PET-OMat, first guess at the structure, which DFT may not use (8 atoms): 10 s on 4 vCPUs (Intel Xeon).", "r²SCAN single point, 19 runs: from 8 s (8 atoms, 392 k-points, light settings) to 43 s (8 atoms, 392 k-points, spin-polarised, light settings) on 4 vCPUs, summing to 7.1 min.", "r²SCAN single point, 8 runs (16 atoms, spin-polarised): from 13 s (200 k-points, light settings) to 69 s (480 k-points) on 16 vCPUs (AMD EPYC), summing to 3.5 min.", "r²SCAN relaxation, 4 runs (spin-polarised, 6 steps): from 14 s (8 atoms, 392 k-points) to 83 s (16 atoms, 480 k-points) on 16 vCPUs (AMD EPYC), summing to 2.9 min.", "r²SCAN single point (8 atoms, 392 k-points, spin-polarised, light settings): 3.6 min on 4 vCPUs (Intel Xeon).", "r²SCAN single point, 2 runs (16 atoms, 200 k-points, spin-polarised, light settings): 25 to 37 s each on 16 vCPUs (AMD EPYC).", "r²SCAN single point with band energies (8 atoms, 900 k-points, bands at 238 k-points, spin-polarised): 24 s on 16 vCPUs (AMD EPYC).", "Together these used 2.8 vCPU-hours."]}}